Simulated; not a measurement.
{"material": "amorphous SiO₂/largely crystalline HfO₂ with an oxide layer of 50% Sc and 50% Tc", "family": "dipole layers between amorphous silica and largely crystalline hafnia", "design": {"dopant": "Sc", "codopant": "Tc", "share": 50}, "added_cations_1e14_per_cm2": {"Sc": 3.63, "Tc": 3.63}, "method": "Learned potentials made this structure. NEP89 quenched the two films, and PET-MAD relaxed them, and then, with every mass set to 25 u, melted the middle of the stack at 5000 K, held it at 3200 K for 4.5 ps, cooled it to 1400 K in 9 ps and then to 100 K, and relaxed it. r²SCAN at 500 eV (PAW, Γ point, dipole correction) then relaxed it for up to 12 steps, towards 0.12 eV/Å. Atoms tagged 0 stayed where the potentials put them, and those tagged 2 moved as one body. The undoped stacks' and crystalline oxides' values were calculated beforehand in the DFT code, with the same PAW files. A threshold shift is the vacuum step of a blank, which is the same stack with a layer of HfO₂, less this stack's. In trials with Tc alone, no chain of bonds joined the silica to the hafnia in 8 of 11 cells. The shift of such a cell is that of two separate faces with the oxide between them, and not of a bonded gate stack.", "check_against_measurements": "This method missed its check: for six elements, differences between mean shifts were 0.32 V off, where 0.25 was allowed and predicting no change gives 0.44. That supports a large change's direction, and not its size. The other quantities are unchecked. Measured with Sc alone, in other stacks: −0.05 V for a whole film of its oxide, with fixed charge taken out (Adachi et al., ECS Transactions 11(4), 157, 2007). No measured shift was compared for Tc.", "limits": "There is no silicon channel, gate metal or fixed charge, and the layer was put at the interface by hand. The potentials have no explicit long-range electrostatics. PET-MAD's energies favour large dipoles more than r²SCAN's do, so it probably exaggerates differences between layers. The slab's free faces can set its gap. The melt's height is fixed by an assumed volume for each oxide, which the added thickness mostly repeats.", "note": "This is one small glass. Its step scatters from glass to glass by 0.6 to 1.2 V, depending on the layer, so only the mean of many is a prediction. A state's shares are as the DFT code divides it among the atoms, and another division would give other shares.", "zero_of_the_shifts": "The blank only adds HfO₂ to HfO₂, which should shift nothing, yet its vacuum step lies 0.26 ± 0.05 V from that of the stack with no layer, for an unknown cause. So the zero of these shifts is unsure by about that much, and those from the blank were mostly more negative than the measured ones. This layer's mean shift is negative from the blank and positive from the stack with no layer, so the calculation doesn't show which way it moves a threshold.", "threshold_shift_of_all_cells_V": {"mean": -0.241, "standard_error": 0.084, "cells": 105, "mean_from_the_stack_with_no_layer": 0.039}, "r2SCAN": {"vacuum_step_hafnia_less_silica_eV": -1.32, "slab_gap_eV": 1.571, "highest_filled_state_shares": {"O": 0.95, "Si": 0.0, "Hf": 0.04, "Tc": 0.0, "Sc": 0.0}, "lowest_empty_state_shares": {"O": 0.45, "Si": 0.01, "Hf": 0.02, "Tc": 0.52, "Sc": 0.01}, "threshold_shift_V": -0.205, "largest_force_left_eV_per_angstrom": 1.076, "dopants": {"Sc": {"effective_coordination_number": 5.61, "oxygen_bond_angstrom": 2.129, "share_of_its_oxygens_on_Si": 0.0, "share_of_its_oxygens_on_Hf": 0.86}, "Tc": {"effective_coordination_number": 4.07, "oxygen_bond_angstrom": 1.758, "share_of_its_oxygens_on_Si": 0.05, "share_of_its_oxygens_on_Hf": 0.53}}, "Si_O_Si_bridges": 47, "oxygens_on_one_Si": 2, "O_O_bonds": 0}, "structure_from_the_learned_potentials": {"cell_angstrom": [10.5, 10.5, 31.0], "elements": "O Si Si O O O Si O O O O Si O Si Si O Si Si O O O Si Si O O O O O O O O O Si O O O Si Si O O O Si O O O O Si O Si O Si O O O O Si O O Si Si O O Si Si O O Si O Si O O O Hf O O Hf O O Hf O O O Hf Hf Hf O O Hf O O Hf O O Hf O O O Hf O O O O O O Hf Hf O O O O O O O O O O O Hf Hf O O O O O O Hf Hf O O Hf O O Hf Hf Hf O O O O Hf O Hf Hf Hf O O O O O O O Tc Sc O O O Tc O O O O Sc Tc O Sc Tc O Sc O O O O", "tags": "1101111001111010111110111011011110010100000000110000011001111100100100001221221122211221221112221111111221112112122212211121221222112222211112211111111111111111111111111111", "positions_angstrom": [[1.396, 2.569, 10.061], [1.797, 8.152, 9.619], [0.545, 3.571, 9.075], [0.189, 2.214, 12.685], [10.324, 4.466, 10.206], [7.528, 2.386, 11.817], [5.86, 2.285, 11.873], [4.433, 6.752, 5.488], [5.133, 9.379, 5.984], [8.356, 9.614, 10.814], [4.854, 5.492, 9.722], [9.585, 5.598, 11.048], [8.793, 0.411, 13.168], [8.955, 9.348, 7.125], [5.472, 10.035, 12.296], [5.259, 4.156, 5.544], [0.255, 7.92, 12.076], [8.324, 9.563, 12.436], [1.566, 8.614, 12.747], [5.267, 1.994, 10.366], [8.479, 5.011, 12.116], [8.358, 6.497, 8.378], [2.596, 9.598, 11.934], [7.063, 4.429, 17.412], [8.302, 2.365, 16.87], [4.256, 7.725, 7.926], [8.867, 6.552, 9.93], [0.161, 6.309, 12.034], [6.817, 6.023, 8.302], [5.766, 3.9, 12.215], [9.396, 8.408, 12.804], [6.774, 9.253, 12.882], [5.935, 0.7, 9.602], [9.848, 2.943, 8.101], [9.446, 10.3, 8.339], [4.016, 9.477, 12.713], [4.066, 5.213, 5.922], [0.806, 1.618, 11.284], [5.896, 3.523, 7.955], [5.955, 1.586, 6.029], [10.474, 4.151, 5.812], [6.244, 3.152, 6.409], [1.408, 8.662, 8.162], [2.59, 8.597, 5.921], [10.284, 9.016, 6.199], [8.441, 7.936, 7.699], [7.339, 4.002, 11.646], [10.05, 0.97, 10.532], [6.064, 0.06, 6.643], [7.864, 3.404, 6.222], [1.165, 8.214, 6.629], [2.559, 4.74, 5.475], [1.379, 4.453, 7.978], [7.503, 1.061, 9.404], [1.976, 0.595, 11.779], [1.242, 4.994, 6.426], [0.971, 6.608, 6.458], [2.487, 6.67, 9.504], [9.618, 1.652, 13.808], [8.854, 0.249, 9.767], [5.629, 10.013, 10.675], [7.229, 4.234, 10.056], [9.262, 3.897, 6.886], [3.867, 6.323, 8.715], [2.853, 9.084, 10.413], [5.434, 0.229, 8.142], [4.122, 8.143, 6.328], [0.426, 8.27, 10.483], [6.134, 4.733, 9.016], [9.126, 5.378, 7.528], [7.634, 10.082, 6.486], [3.843, 5.244, 7.521], [5.335, 5.043, 18.043], [5.642, 7.515, 23.709], [5.641, 10.238, 23.515], [0.351, 2.144, 20.184], [9.142, 7.514, 23.707], [7.394, 5.028, 25.47], [3.81, 7.359, 20.097], [9.166, 8.012, 15.782], [9.144, 10.238, 23.516], [0.391, 2.588, 25.52], [9.142, 3.736, 25.097], [9.111, 4.685, 21.395], [9.673, 0.954, 17.044], [3.891, 5.029, 25.47], [9.14, 2.264, 23.707], [5.649, 4.708, 21.416], [3.891, 7.837, 25.522], [7.392, 2.587, 25.525], [9.132, 10.005, 21.343], [0.338, 0.875, 21.845], [0.163, 9.629, 17.492], [9.143, 8.985, 25.099], [0.392, 7.837, 25.522], [0.393, 10.279, 25.472], [9.148, 6.098, 20.012], [2.156, 4.694, 21.394], [7.39, 0.884, 21.79], [5.467, 3.423, 19.565], [7.318, 3.578, 21.537], [7.397, 8.868, 21.588], [2.106, 6.119, 19.977], [0.391, 5.029, 25.47], [2.143, 3.735, 25.097], [0.339, 7.306, 20.228], [3.934, 6.145, 21.798], [8.204, 10.061, 17.452], [7.392, 10.278, 25.472], [4.039, 0.898, 21.77], [9.193, 0.832, 19.775], [9.144, 4.988, 23.513], [3.911, 3.58, 21.598], [2.143, 10.237, 23.515], [5.643, 4.989, 23.514], [5.643, 2.264, 23.71], [5.818, 0.7, 19.606], [5.643, 3.735, 25.097], [7.392, 6.4, 23.996], [5.664, 6.02, 19.813], [8.666, 2.857, 14.337], [0.399, 6.099, 21.888], [2.143, 2.263, 23.707], [2.058, 8.636, 19.707], [3.892, 2.588, 25.523], [3.892, 1.148, 23.998], [3.91, 2.107, 20.098], [7.393, 7.836, 25.524], [2.141, 4.988, 23.514], [2.142, 8.984, 25.098], [5.484, 6.391, 16.385], [3.925, 6.764, 18.076], [0.391, 6.399, 23.996], [5.643, 8.985, 25.099], [0.391, 1.149, 23.997], [2.142, 7.515, 23.706], [3.892, 10.279, 25.473], [2.194, 3.259, 19.774], [0.437, 3.595, 21.631], [2.11, 9.868, 21.487], [3.448, 7.67, 15.122], [7.391, 1.149, 23.998], [3.892, 6.4, 23.996], [5.699, 9.991, 21.353], [3.899, 8.851, 21.526], [8.637, 5.215, 15.492], [1.099, 4.125, 17.444], [5.649, 8.594, 19.675], [7.651, 7.707, 18.013], [3.356, 1.546, 18.067], [3.786, 4.007, 17.277], [4.384, 7.808, 16.49], [7.495, 7.354, 20.235], [7.331, 6.089, 21.872], [2.192, 2.422, 15.711], [0.386, 8.8, 21.67], [7.778, 3.806, 15.769], [9.19, 3.301, 19.856], [5.442, 1.086, 12.848], [10.264, 1.052, 15.183], [2.114, 0.708, 20.035], [2.034, 10.228, 18.25], [2.322, 2.977, 17.279], [3.468, 9.1, 17.45], [6.329, 9.706, 18.143], [9.238, 8.289, 17.414], [0.791, 1.654, 18.031], [7.493, 2.153, 20.136], [5.681, 9.019, 16.326], [10.404, 7.153, 18.007], [9.227, 8.628, 19.796], [6.285, 3.809, 15.002]]}, "structure_after_r2SCAN": {"cell_angstrom": [10.5, 10.5, 31.0], "elements": "O Si Si O O O Si O O O O Si O Si Si O Si Si O O O Si Si O O O O O O O O O Si O O O Si Si O O O Si O O O O Si O Si O Si O O O O Si O O Si Si O O Si Si O O Si O Si O O O Hf O O Hf O O Hf O O O Hf Hf Hf O O Hf O O Hf O O Hf O O O Hf O O O O O O Hf Hf O O O O O O O O O O O Hf Hf O O O O O O Hf Hf O O Hf O O Hf Hf Hf O O O O Hf O Hf Hf Hf O O O O O O O Tc Sc O O O Tc O O O O Sc Tc O Sc Tc O Sc O O O O", "tags": "1101111001111010111110111011011110010100000000110000011001111100100100001221221122211221221112221111111221112112122212211121221222112222211112211111111111111111111111111111", "positions_angstrom": [[1.501, 2.591, 9.974], [1.808, 8.124, 9.6], [0.545, 3.571, 9.075], [0.38, 2.286, 12.569], [10.313, 4.405, 10.238], [7.538, 2.387, 11.864], [5.862, 2.315, 11.896], [4.433, 6.752, 5.488], [5.133, 9.379, 5.984], [8.42, 9.727, 10.823], [4.856, 5.494, 9.721], [9.607, 5.583, 11.049], [9.112, 0.374, 13.203], [8.955, 9.348, 7.125], [5.516, 10.089, 12.276], [5.259, 4.156, 5.544], [0.277, 7.909, 12.05], [8.428, 9.626, 12.437], [1.587, 8.622, 12.708], [5.285, 2.033, 10.378], [8.512, 4.997, 12.132], [8.358, 6.497, 8.378], [2.64, 9.568, 11.878], [8.556, 4.908, 17.418], [9.299, 2.542, 17.134], [4.256, 7.725, 7.926], [8.89, 6.531, 9.928], [0.214, 6.296, 11.999], [6.817, 6.023, 8.302], [5.798, 3.919, 12.275], [9.38, 8.349, 12.73], [6.861, 9.409, 12.891], [5.954, 0.754, 9.583], [9.848, 2.943, 8.101], [9.446, 10.3, 8.339], [4.065, 9.49, 12.638], [4.066, 5.213, 5.922], [0.918, 1.635, 11.17], [5.896, 3.523, 7.955], [5.955, 1.586, 6.029], [10.474, 4.151, 5.812], [6.244, 3.152, 6.409], [1.408, 8.662, 8.162], [2.59, 8.597, 5.921], [10.284, 9.016, 6.199], [8.441, 7.936, 7.699], [7.354, 4.007, 11.665], [10.09, 1.086, 10.453], [6.064, 0.06, 6.643], [7.864, 3.404, 6.222], [1.165, 8.214, 6.629], [2.559, 4.74, 5.475], [1.379, 4.453, 7.978], [7.517, 1.127, 9.37], [2.033, 0.561, 11.66], [1.242, 4.994, 6.426], [0.971, 6.608, 6.458], [2.468, 6.634, 9.48], [10.04, 1.572, 13.779], [8.88, 0.334, 9.742], [5.695, 10.067, 10.663], [7.211, 4.239, 10.08], [9.262, 3.897, 6.886], [3.867, 6.323, 8.715], [2.906, 9.015, 10.376], [5.434, 0.229, 8.142], [4.122, 8.143, 6.328], [0.445, 8.278, 10.465], [6.134, 4.733, 9.016], [9.126, 5.378, 7.528], [7.634, 10.082, 6.486], [3.843, 5.244, 7.521], [6.584, 5.343, 17.538], [7.036, 7.816, 23.205], [7.035, 10.539, 23.012], [1.768, 2.476, 19.736], [10.536, 7.815, 23.204], [8.788, 5.329, 24.966], [5.21, 7.708, 19.619], [10.58, 8.356, 15.38], [10.538, 10.538, 23.012], [1.785, 2.888, 25.016], [10.536, 4.036, 24.593], [10.481, 4.983, 20.903], [10.826, 1.108, 16.999], [5.285, 5.33, 24.967], [10.534, 2.564, 23.204], [7.0, 5.046, 20.902], [5.285, 8.138, 25.019], [8.786, 2.888, 25.022], [10.505, 10.3, 20.845], [1.723, 1.172, 21.342], [1.521, 9.951, 17.167], [10.537, 9.285, 24.595], [1.787, 8.137, 25.018], [1.787, 10.58, 24.969], [10.561, 6.398, 19.554], [3.531, 5.024, 20.907], [8.797, 1.194, 21.228], [6.679, 3.826, 18.972], [8.646, 3.895, 20.906], [8.788, 9.169, 21.128], [3.536, 6.454, 19.474], [1.785, 5.33, 24.967], [3.537, 4.035, 24.593], [1.744, 7.617, 19.721], [5.317, 6.47, 21.312], [9.401, 10.162, 17.182], [8.786, 10.578, 24.969], [5.378, 1.204, 21.299], [10.6, 1.122, 19.221], [10.538, 5.289, 23.009], [5.287, 3.883, 21.116], [3.537, 10.538, 23.012], [7.037, 5.29, 23.01], [7.037, 2.564, 23.206], [7.02, 1.152, 19.163], [7.037, 4.036, 24.594], [8.786, 6.7, 23.493], [6.975, 6.378, 19.307], [9.064, 2.676, 14.485], [1.824, 6.41, 21.38], [3.537, 2.564, 23.204], [3.474, 8.974, 19.201], [5.286, 2.888, 25.019], [5.286, 1.449, 23.495], [5.264, 2.426, 19.603], [8.787, 8.137, 25.02], [3.535, 5.289, 23.01], [3.536, 9.285, 24.594], [6.735, 6.649, 15.757], [5.361, 7.178, 17.58], [1.785, 6.7, 23.492], [7.037, 9.286, 24.595], [1.785, 1.449, 23.494], [3.536, 7.816, 23.202], [5.286, 10.579, 24.97], [3.527, 3.588, 19.308], [1.818, 3.91, 21.185], [3.518, 10.186, 20.992], [4.672, 8.31, 14.925], [8.785, 1.45, 23.495], [5.286, 6.7, 23.492], [7.114, 10.346, 20.878], [5.32, 9.172, 21.029], [9.871, 5.046, 15.179], [2.19, 4.411, 17.066], [7.122, 9.002, 19.163], [9.16, 7.639, 17.535], [4.654, 1.943, 17.534], [4.85, 4.503, 16.915], [5.914, 8.17, 16.042], [8.877, 7.664, 19.735], [8.703, 6.385, 21.361], [3.372, 2.864, 15.247], [1.781, 9.118, 21.153], [8.82, 3.936, 15.887], [10.615, 3.604, 19.384], [5.409, 1.126, 12.86], [10.965, 1.12, 15.01], [3.514, 1.028, 19.54], [3.466, 10.564, 17.747], [3.489, 3.355, 16.835], [5.312, 9.678, 17.241], [7.314, 10.276, 17.662], [10.59, 8.49, 17.034], [2.117, 1.963, 17.592], [8.884, 2.52, 19.476], [7.217, 9.281, 15.766], [11.887, 7.448, 17.557], [10.585, 8.9, 19.313], [7.153, 4.116, 15.499]]}, "run_times": ["melt and quench of 2 cells with the learned potential PET-MAD, 64 runs (172 atoms): 2,296 to 7,483 s each on 4 vCPUs (AMD EPYC, Intel Xeon).", "r²SCAN relaxation, 128 runs (172 atoms): 174 to 1,281 s each on 16 vCPUs (AMD EPYC, Intel Xeon).", "HSE06 single point, 4 runs (172 atoms): 741 to 2,002 s each on 16 vCPUs (AMD EPYC, Intel Xeon)."]}